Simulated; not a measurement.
{"title": "Au dissolved in TiAl₃", "series": ["Au in intermetallic compounds, on a host atom's site", "Guests in TiAl₃, on the Al site", "Guests in TiAl₃, on the Ti site"], "method": "Plane-wave PAW DFT in our DFT code, in a neutral periodic cell of the ideal crystal, of fixed size, at 0 K, with no zero-point energy or spin–orbit coupling. The learned potential PET-MAD-S 1.6 proposed starting structures, and gives none of the values. r²SCAN relaxed them with quicker settings: a 2×2×2 k-mesh, a smearing of 0.2 eV, coarser grids, larger cores for a host's late metals, and plane waves that fade out around 390 eV. r²SCAN's energies are single points at those structures, on a 6×6×5 mesh (interpolated from a coarser one) with that cutoff at 450 eV and a search for lower electronic and magnetic states, and are extrapolated from a smearing of 0.1 eV to none. PBEsol, RPBE and optB86b-vdW gave single points on the coarse mesh, with spin only where r²SCAN has moments and with those structures stretched to each one's own lattice, and take r²SCAN's correction for the mesh.", "definitions": "A solution energy is that of putting one guest atom in the crystal, and is positive where that costs energy. The guest comes from face-centred cubic Au. A removed host atom goes to a reservoir at either of two limits. Each is where the host meets that pure element (hexagonal close-packed Ti; face-centred cubic Al) or, if that comes first, where the other element's vacancies cost nothing. Each method has its own limits, which are named as in r²SCAN. These are outer bounds, which ignore antisites, the host's other compounds and any that the guest would form. A relaxation volume is by how much the defect would swell the crystal at a fixed shape (which the bulk modulus also assumes), from the cell's pressure. The strain energy is roughly what that swelling would take off the solution energy, and hasn't been taken off. A route's highest saddle includes the making of any vacancy, and so is its activation energy in equilibrium, along its easiest direction. Routes and sites that aren't listed aren't compared, and may be lower.", "known_errors": "These solution energies haven't been checked against measurements. In compounds, activation energies were on average 51% off the measured ones, and 9 of 10 were too high. That misses our mark for the values. In tests, a final mesh 1.6 times as dense moved 9 solution energies by 0.03 eV on average (0.9% of their size, and 0.06 eV at most). Cells of twice the size moved 15 solution energies by 0.05 eV on average (1.4% of their size, and 0.19 eV at most). VASP in our DFT code's place moved 9 solution energies by 0.01 eV on average (0.3% of their size, and 0.03 eV at most).", "doubts": ["Some of these results are doubtful; see the notes after them."], "host": {"name": "TiAl₃", "structure": "TiAl₃ type", "space_group": "I4/mmm (139)", "r²SCAN lattice constants, Å": [3.825, 3.825, 8.56], "r²SCAN bulk modulus, GPa": 115, "supercell": "108 sites, at least 11.48 Å from their images", "formation energy, eV per atom": {"r²SCAN": -0.43, "PBEsol": -0.4, "RPBE": -0.39, "optB86b-vdW": -0.4}, "r²SCAN mean Bader charges, e": {"Ti": 0.9, "Al": -0.3}, "r²SCAN chemical potentials, in eV from the pure elements'": {"Ti-rich": {"Ti": 0.0, "Al": -0.58}, "Al-rich": {"Ti": -1.74, "Al": 0.0}}}, "sites": {"on the Ti site": {"solution energy, eV": {"against pure Ti": {"r²SCAN": 1.77, "PBEsol": 1.47, "RPBE": 1.49, "optB86b-vdW": 1.52}, "Ti-rich": {"r²SCAN": 1.77, "PBEsol": 1.47, "RPBE": 1.49, "optB86b-vdW": 1.52}, "Al-rich": {"r²SCAN": 0.04, "PBEsol": -0.14, "RPBE": -0.06, "optB86b-vdW": -0.09}}, "agreement": "r²SCAN, PBEsol, RPBE and optB86b-vdW put its value against pure Ti from 1.47 to 1.77 eV, a spread of 17% of r²SCAN's value.", "in r²SCAN": {"guest's nearest atoms' distances, Å": {"Al": [2.71, 2.71, 2.71, 2.71, 2.94, 2.94, 2.94, 2.94, 2.94, 2.94, 2.94, 2.94]}, "guest's Bader charge, e": -2.14, "guest's Bader volume, Å³": 27.7, "guest's moment, μB": 0.0, "relaxation volume, Å³": 1.8, "those distances in the perfect crystal, Å": {"Al": [2.71, 2.71, 2.71, 2.71, 2.87, 2.87, 2.87, 2.87, 2.87, 2.87, 2.87, 2.87]}, "guest's distance from the site, Å": 0.01, "largest move of a host atom, Å": 0.07, "strain energy of the fixed cell, eV": 0.0, "atoms around the guest (x y z from it, Å)": "Al -1.92 -1.91 0.00; Al 1.92 -1.91 0.00; Al 1.91 1.92 0.00; Al -1.92 1.92 0.00; Al 0.00 -1.97 2.18; Al 0.00 -1.97 -2.18; Al 1.98 0.01 2.18; Al 1.98 0.01 -2.18; Al -1.98 0.01 2.18; Al -1.98 0.01 -2.18; Al 0.00 1.98 -2.18; Al 0.00 1.98 2.18"}}, "on the Al site": {"solution energy, eV": {"against pure Al": {"r²SCAN": 0.2, "PBEsol": 0.01, "RPBE": 0.11, "optB86b-vdW": 0.1}, "Ti-rich": {"r²SCAN": -0.38, "PBEsol": -0.52, "RPBE": -0.4, "optB86b-vdW": -0.43}, "Al-rich": {"r²SCAN": 0.2, "PBEsol": 0.01, "RPBE": 0.11, "optB86b-vdW": 0.1}}, "agreement": "r²SCAN, PBEsol, RPBE and optB86b-vdW put its value against pure Al from 0.01 to 0.20 eV, a spread of 95% of r²SCAN's value.", "in r²SCAN": {"guest's nearest atoms' distances, Å": {"Al": [2.69, 2.69, 2.69, 2.69, 2.82, 2.82, 2.82, 2.83], "Ti": [2.91, 2.91, 2.91, 2.91]}, "guest's Bader charge, e": -2.58, "guest's Bader volume, Å³": 27.6, "guest's moment, μB": 0.0, "relaxation volume, Å³": 1.8, "those distances in the perfect crystal, Å": {"Al": [2.71, 2.71, 2.71, 2.71, 2.87, 2.87, 2.87, 2.87], "Ti": [2.87, 2.87, 2.87, 2.87]}, "guest's distance from the site, Å": 0.0, "largest move of a host atom, Å": 0.05, "strain energy of the fixed cell, eV": 0.0, "atoms around the guest (x y z from it, Å)": "Al -1.90 1.90 0.00; Al 1.90 1.90 0.00; Al 1.90 -1.91 0.00; Al -1.90 -1.90 0.00; Al 0.00 1.89 2.10; Al 0.00 -1.89 2.09; Al 1.89 0.00 -2.10; Al -1.89 0.00 -2.10; Ti -1.95 0.00 2.16; Ti 1.95 0.00 2.16; Ti 0.00 1.95 -2.16; Ti 0.00 -1.95 -2.16", "each Wyckoff site's energy over the lowest, with the quicker settings, eV": [["2b", 0.67], ["4d", 0.0]]}}}, "compared": {"Ti-rich": {"lowest of these sites": {"r²SCAN": "Al site", "PBEsol": "Al site", "RPBE": "Al site", "optB86b-vdW": "Al site"}, "each route's highest saddle over the guest on its lowest site, eV": {"by Al vacancies": {"r²SCAN": 3.01, "PBEsol": 3.0, "RPBE": 2.68, "optB86b-vdW": 2.79}}}, "Al-rich": {"lowest of these sites": {"r²SCAN": "Ti site", "PBEsol": "Ti site", "RPBE": "Ti site", "optB86b-vdW": "Ti site"}, "each route's highest saddle over the guest on its lowest site, eV": {"by Al vacancies": {"r²SCAN": 3.75, "PBEsol": 3.69, "RPBE": 3.37, "optB86b-vdW": 3.52}}}}, "notes_on_the_results": {"doubts": ["The route by Al vacancies has doubts, which its own record lists."]}, "run_times": ["r²SCAN relaxation of the perfect supercell, in our DFT code (108 atoms): 36 s on 16 vCPUs (AMD EPYC).", "r²SCAN single points at the full cutoff, on the fine mesh with a search for lower electronic states, and on the coarse mesh, in our DFT code, 3 runs (108 atoms): 538 to 1,069 s each on 16 vCPUs (AMD EPYC, Intel Xeon).", "single points in PBEsol, RPBE, optB86b-vdW, in our DFT code, 3 runs (108 atoms): 66 to 163 s each on 8 vCPUs (AMD EPYC, Intel Xeon).", "relaxations of a reference crystal or molecule in each functional, in our DFT code, 8 runs (2 to 4 atoms): 5 to 48 s each on 8 vCPUs (AMD EPYC).", "a search for single sites' forms with the learned potential PET-MAD-S 1.6, which only proposes structures, 2 runs (108 atoms): 122 to 208 s each on 4 vCPUs (AMD EPYC).", "r²SCAN relaxations of one site, in our DFT code, 2 runs (108 atoms): 116 to 119 s each on 8 vCPUs (AMD EPYC, Intel Xeon)."]}